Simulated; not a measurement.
{"formula": "C13H14ClN5", "space_group": "P-1", "property": "refractive index and optical absorption", "method": {"name": "r²SCAN+rVV10 by independent particles, moved to HSE06's gap, without excitons, local fields, phonons or spin–orbit coupling", "program": "dft", "known_error": "In our tests on three crystals of molecules or rare-gas atoms the refractive index was 6 to 9% too high, partly because their relaxed cells are denser than the measured ones."}, "notes": ["Local fields, which are strong in a molecule or a molecular ion, would lower the index most along its bonds, and can halve the birefringence.", "The onsets rest on HSE06's gap, which is too narrow in such crystals, and leave out excitons, which lower a real edge and so take back much of that error, or reverse it. In our two tests, that gap lay 0.3 and 0.4 eV above the measured edge of absorption.", "Coordinates of k are in the reciprocal axes of the conventional cell.", "The remaining notes are on the crystal's structure and ground state.", "In a crystal of molecules, the gap in r²SCAN+rVV10 was typically 35 to 45% narrower than by G₀W₀ in our tests."], "structure": {"cell": {"a": 5.844, "b": 7.854, "c": 13.296, "alpha": 85.87, "beta": 83.64, "gamma": 76.68}, "sites": [["C", "2i", 0.0055, 0.4528, 0.3464], ["C", "2i", 0.0447, 0.0175, 0.6415], ["C", "2i", 0.0673, 0.4529, 0.7393], ["C", "2i", 0.0808, 0.091, 0.1931], ["C", "2i", 0.102, 0.9204, 0.7295], ["C", "2i", 0.1073, 0.5922, 0.188], ["C", "2i", 0.1788, 0.2214, 0.9208], ["C", "2i", 0.1894, 0.9001, 0.3702], ["C", "2i", 0.1973, 0.7228, 0.9179], ["C", "2i", 0.2239, 0.219, 0.0313], ["C", "2i", 0.2483, 0.4117, 0.3558], ["C", "2i", 0.2435, 0.7228, 0.0278], ["C", "2i", 0.3575, 0.9256, 0.2922], ["H", "2i", 0.1193, 0.5895, 0.5965], ["H", "2i", 0.183, 0.0277, 0.5814], ["H", "2i", 0.1934, 0.0873, 0.8982], ["H", "2i", 0.2138, 0.5879, 0.8964], ["H", "2i", 0.2531, 0.422, 0.7505], ["H", "2i", 0.2393, 0.8214, 0.4379], ["H", "2i", 0.2444, 0.3488, 0.0492], ["H", "2i", 0.2627, 0.8524, 0.0461], ["H", "2i", 0.2831, 0.8528, 0.7368], ["H", "2i", 0.3157, 0.2737, 0.875], ["H", "2i", 0.3346, 0.7742, 0.872], ["H", "2i", 0.3873, 0.1246, 0.0442], ["H", "2i", 0.4078, 0.6295, 0.0403], ["H", "2i", 0.456, 0.1309, 0.7015], ["N", "2i", 0.0343, 0.1703, 0.0992], ["N", "2i", 0.0551, 0.6725, 0.0959], ["N", "2i", 0.3082, 0.0187, 0.2061], ["N", "2i", 0.338, 0.5478, 0.2038], ["N", "2i", 0.4062, 0.4571, 0.2878], ["Cl", "2i", 0.3577, 0.2938, 0.4627]], "relaxed_in": "r²SCAN+rVV10", "starting_structure": "a measured one from the Crystallography Open Database"}, "values": {"refractive_index_at_long_wavelengths": 1.81, "electronic_permittivity": 3.29, "refractive_index_at_589_nm": 1.86, "refractive_index_at_589_nm_by_polarisation": {"at 26° from b": 1.57, "at 20° from a": 1.87, "at 34° from c": 2.11}, "birefringence_at_long_wavelengths": 0.473, "birefringence_at_589_nm": 0.536, "abbe_number": 21, "onset_of_direct_absorption_at_1_per_μm_eV": 3.89, "onset_above_band_gap_eV": 0.62, "onset_of_direct_absorption_at_10_per_μm_eV": 3.96, "direct_absorption_at_589_nm_per_μm": 0, "efficiency_of_an_ideal_solar_cell_0.5_μm_thick_by_direct_absorption_percent": 1.1}, "ground_state": {"method": "r²SCAN+rVV10", "program": "dft", "energy_above_hull_meV_per_atom": 270, "magnetic_order": "none"}, "notes_on_the_results": {"notes": ["Every transition is moved up by 0.87 eV, which makes the least direct gap 3.27 eV, as in HSE06. That is also its band gap.", "The transition across r²SCAN+rVV10's least direct gap, at the zone-boundary point k = (0, 0, 0.5), is forbidden or nearly so: its Kane energy 2|p|²/m is under 0.01 eV. The first transition at that point whose mean Kane energy is 1 eV or more lies 1.24 eV higher.", "Direct absorption that is under 1 per μm, but can still matter in a thick piece, begins at the least direct gap of 3.27 eV.", "Some polarisation reaches 1 per μm at 3.34 eV, and at 4.30 eV all of them do, a spread of 0.96 eV. The first polarisation lies at 20° from a and the last at 23° from b, 58° apart. In between, the strongest absorption falls back to 0.04 per μm, at 3.84 eV.", "Up to 10 eV, the mean ε₂, smoothed by 0.1 eV, has peaks of 0.91 at 4.0 eV, 4.1 at 5.2 eV, 2.5 at 7.1 eV and 1.5 at 9.1 eV.", "The remaining notes are on the crystal's structure and ground state.", "Its volume ends 6% smaller than in the measured structure from which it began. The calculation leaves out thermal and zero-point expansion."]}, "run_times": {"this_property": ["HSE06 single point with band energies (66 atoms, 18 k-points, bands at 6 k-points): 69 s on 32 vCPUs (Intel Xeon).", "r²SCAN+rVV10 single point with independent-particle optics (66 atoms, 30 k-points, 248 bands, k·p interpolation between the k-points): 90 s on 16 vCPUs (Intel Xeon).", "r²SCAN+rVV10 single point with independent-particle optics (66 atoms, 30 k-points, 1 k-point for the optics, 84 empty bands): 55 s on 16 vCPUs (Intel Xeon).", "Together these used 75 vCPU-minutes."]}}